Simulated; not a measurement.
{"series": "Be on In's site in different crystals, at a charge of −1, as a scatterer of heat", "what_changes": "the host, in order of its own conductivity", "about": "These values are gathered from the members' own records, and the series may have further members that aren't given here. A pair of members is compared in the methods that have both. The methods disagree on it if two put it in opposite orders, each by more than any stated margin, and it's otherwise too close to tell if one is within that margin. Signs are counted likewise. A percentage is null where the mean size is within the margin. Agreement between methods doesn't show that they're right.", "quantities": [{"quantity": "the thermal resistivity that 1e20 defects per cm³ add at 300 K, in m K/kW", "methods_and_checks": ["Each value is from VASP's force constants in that method, our T-matrix for one defect, and phono3py's Boltzmann equation, with our own sum over the three lowest branches. HSE06 and PBEsol take part of their force constants from r²SCAN, so the three aren't independent. Scattering by free carriers is left out, and for dopants that give them the measured added resistivity is typically four times r²SCAN's. For other impurities r²SCAN's is typically off by a factor of 1.6, either way. Both missed our pass mark of 1.5. Defects nearly always lower the conductivity, so the tally of signs says little here."], "members": [{"member": "In2O3", "note": "It's at 24d (0.2838, 0, 0.25). In r²SCAN the guest has moved 0.8 Å off the site of the In that it replaces, so it isn't a plain substitution.", "r²SCAN": 14.6, "HSE06": 14.1, "PBEsol": 16.4}, {"member": "ordered InGaZnO4", "note": "In r²SCAN the guest has moved 0.8 Å off the site of the In that it replaces, so it isn't a plain substitution.", "r²SCAN": 8.26, "HSE06": 8.04, "PBEsol": 9.25}, {"member": "InAs", "r²SCAN": 16.6, "HSE06": 14.5, "PBEsol": 18.9}, {"member": "InP", "r²SCAN": 17.1, "HSE06": 15.6, "PBEsol": 18.5}], "agreement": {"all methods": {"on_each_member's_sign": {"agree": 4, "disagree": 0}, "on_each_pair's_order": {"agree": 5, "disagree": 1}}, "HSE06 against r²SCAN": {"on_each_member's_sign": {"agree": 4, "disagree": 0}, "on_each_pair's_order": {"agree": 6, "disagree": 0}, "mean_difference": -1.08, "mean_absolute_difference_as_percent_of_the_mean_size": 7.6, "mean_absolute_difference_in_changes_between_members_as_percent_of_their_mean_size": 23.3}, "PBEsol against r²SCAN": {"on_each_member's_sign": {"agree": 4, "disagree": 0}, "on_each_pair's_order": {"agree": 5, "disagree": 1}, "mean_difference": 1.62, "mean_absolute_difference_as_percent_of_the_mean_size": 11.5, "mean_absolute_difference_in_changes_between_members_as_percent_of_their_mean_size": 15.2}}}, {"quantity": "the fall in the conductivity, as a mean over directions, at 300 K with 1e20 defects per cm³, in per cent", "methods_and_checks": ["Each value is from VASP's force constants in that method, our T-matrix for one defect, and phono3py's Boltzmann equation, with our own sum over the three lowest branches. HSE06 and PBEsol take part of their force constants from r²SCAN, so the three aren't independent. Scattering by free carriers is left out, and for dopants that give them the measured added resistivity is typically four times r²SCAN's. For other impurities r²SCAN's is typically off by a factor of 1.6, either way. Both missed our pass mark of 1.5. Defects nearly always lower the conductivity, so the tally of signs says little here."], "members": [{"member": "In2O3", "note": "It's at 24d (0.2838, 0, 0.25). In r²SCAN the guest has moved 0.8 Å off the site of the In that it replaces, so it isn't a plain substitution.", "r²SCAN": 15.8, "HSE06": 14.8, "PBEsol": 16.7}, {"member": "ordered InGaZnO4", "note": "In r²SCAN the guest has moved 0.8 Å off the site of the In that it replaces, so it isn't a plain substitution.", "r²SCAN": 16.9, "HSE06": 17.0, "PBEsol": 17.7}, {"member": "InAs", "r²SCAN": 29.5, "HSE06": 29.2, "PBEsol": 29.0}, {"member": "InP", "r²SCAN": 52.0, "HSE06": 52.2, "PBEsol": 49.2}], "agreement": {"margin": 1.0, "all methods": {"on_each_member's_sign": {"agree": 4, "disagree": 0}, "on_each_pair's_order": {"agree": 5, "disagree": 0, "too_close_to_tell": 1}}, "HSE06 against r²SCAN": {"on_each_member's_sign": {"agree": 4, "disagree": 0}, "on_each_pair's_order": {"agree": 6, "disagree": 0}, "mean_difference": -0.25, "mean_absolute_difference_as_percent_of_the_mean_size": 1.4, "mean_absolute_difference_in_changes_between_members_as_percent_of_their_mean_size": 3.3}, "PBEsol against r²SCAN": {"on_each_member's_sign": {"agree": 4, "disagree": 0}, "on_each_pair's_order": {"agree": 5, "disagree": 0, "too_close_to_tell": 1}, "mean_difference": -0.4, "mean_absolute_difference_as_percent_of_the_mean_size": 4.4, "mean_absolute_difference_in_changes_between_members_as_percent_of_their_mean_size": 10.2}}}, {"quantity": "the guest's mean stiffness against being moved alone, as a change in per cent from that of the atom that it replaces", "methods_and_checks": ["Each value is from VASP's force constants in that method, our T-matrix for one defect, and phono3py's Boltzmann equation, with our own sum over the three lowest branches. HSE06 and PBEsol take part of their force constants from r²SCAN, so the three aren't independent. Scattering by free carriers is left out, and for dopants that give them the measured added resistivity is typically four times r²SCAN's. For other impurities r²SCAN's is typically off by a factor of 1.6, either way. Both missed our pass mark of 1.5."], "members": [{"member": "In2O3", "note": "It's at 24d (0.2838, 0, 0.25). In r²SCAN the guest has moved 0.8 Å off the site of the In that it replaces, so it isn't a plain substitution.", "r²SCAN": -26.0, "HSE06": -23.0, "PBEsol": -26.0}, {"member": "ordered InGaZnO4", "note": "In r²SCAN the guest has moved 0.8 Å off the site of the In that it replaces, so it isn't a plain substitution.", "r²SCAN": -29.0, "HSE06": -27.0, "PBEsol": -29.0}, {"member": "InAs", "r²SCAN": -35.0, "HSE06": -34.0, "PBEsol": -28.0}, {"member": "InP", "r²SCAN": -37.0, "HSE06": -35.0, "PBEsol": -30.0}], "agreement": {"margin": 2.0, "all methods": {"on_each_member's_sign": {"agree": 4, "disagree": 0}, "on_each_pair's_order": {"agree": 2, "disagree": 0, "too_close_to_tell": 4}}, "HSE06 against r²SCAN": {"on_each_member's_sign": {"agree": 4, "disagree": 0}, "on_each_pair's_order": {"agree": 5, "disagree": 0, "too_close_to_tell": 1}, "mean_difference": 2.0, "mean_absolute_difference_as_percent_of_the_mean_size": 6.3, "mean_absolute_difference_in_changes_between_members_as_percent_of_their_mean_size": 15.4}, "PBEsol against r²SCAN": {"on_each_member's_sign": {"agree": 4, "disagree": 0}, "on_each_pair's_order": {"agree": 2, "disagree": 0, "too_close_to_tell": 4}, "mean_difference": 3.5, "mean_absolute_difference_as_percent_of_the_mean_size": 11.0, "mean_absolute_difference_in_changes_between_members_as_percent_of_their_mean_size": 71.8}}}]}